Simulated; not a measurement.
{"formula": "Cs2TlRuF6", "space_group": "Fm-3m", "property": "magnetocrystalline anisotropy and orbital moments", "method": {"name": "r²SCAN with spin–orbit coupling", "program": "dft", "known_error": "Our tests hardly cover such a crystal, and so don't give its error."}, "notes": ["These values belong to the calculated collinear order, which may well not be the real one, and another order would have others.", "With 4d and 5d ions we have set three insulators against measurements, whose sizes are uncertain by a factor of two or three. For SrRu₂O₆ and NaOsO₃ r²SCAN gave the measured easy axis, but a smaller size, by up to about five times, or fifteen with canting left out. For (NH₄)₂ReF₆, with rubidium standing in for its ammonium, it gave about twice the size that a powder's susceptibility suggests, and the other sign.", "The finest k-mesh has 216 points, with a smearing of 0.05 eV.", "The anisotropy is for 0 K, and includes the dipolar energy.", "The remaining notes are on the crystal's structure and ground state.", "The magnetic orders were compared without spin–orbit coupling, which is strong on Ru, and can change which is lowest.", "r²SCAN can choose the wrong magnetic order, or give one to a crystal that really has none."], "caution": "Some of these results are doubtful; see the notes after them.", "structure": {"cell": {"a": 9.281}, "sites": [["Cs", "8c", 0.25, 0.25, 0.25], ["Tl", "4a", 0, 0, 0], ["Ru", "4b", 0.5, 0.5, 0.5], ["F", "24e", 0.2837, 0, 0]], "relaxed_in": "r²SCAN", "starting_structure": "a calculated one from the Materials Project"}, "values": {"spin_magnetisation_T": 0.06}, "ground_state": {"method": "r²SCAN", "program": "dft", "energy_above_hull_meV_per_atom": 17, "magnetic_order": "ferromagnetic", "kind_of_order_is_decided_in_this_method": false}, "notes_on_the_results": {"notes": ["These values may be far off, even in sign, since it is an insulator whose Ru has 3 of one spin's d orbitals, and 2 of the other's, over 80% full.", "The anisotropy is from self-consistent runs with spin–orbit coupling, since second variation fails for it. In r²SCAN, without the coupling, the spin moments within atomic spheres are Ru 0.64; F 0.03 and −0.01 μB. Without spin–orbit coupling, and on a rough k-mesh, the gap is about 0.9 eV. With the coupling, the narrowest in the self-consistent runs is 0.77 eV.", "The spins come out lying in the plane at right angles to a. Along a they cost 1.62 meV per magnetic atom more, so K = −1.30 MJ/m³. The order has less symmetry than the crystal, and these directions are for one of its domains.", "No orbital moments are given, since they come from second variation, which fails for this crystal.", "The anisotropy field 2|K|/M would be 55.9 T, but no field, magnetic hardness or energy product is given as a value where μ₀M is under 0.2 T.", "The remaining notes are on the crystal's structure and ground state.", "The magnetic order is undecided, since the lowest states are too close to rank with confidence.", "A distortion to a lower symmetry strains the crystal by up to 0.7% and shifts atoms by up to 0.03 Å, which is averaged out in the structure that is given.", "Without a U, the gap in r²SCAN of a compound with moments on an open d shell can be several times too narrow."]}, "run_times": {"this_property": ["r²SCAN single point with force-theorem magnetic anisotropy, stopped by an error (10 atoms, 75 k-points, spin-polarised): 8 s on 16 vCPUs (AMD EPYC).", "r²SCAN single point (10 atoms, 75 k-points, spin-polarised): 31 s on 4 vCPUs (Intel Xeon).", "pymatgen, Ewald sums of magnetic dipoles: 1 s on 4 vCPUs (AMD EPYC).", "r²SCAN+SOC single point, 3 runs (10 atoms, 75 k-points): 64 to 84 s each on 4 vCPUs (Intel Xeon), summing to 3.9 min.", "r²SCAN+SOC single point, 3 runs (10 atoms, 6×6×6 k-mesh): 29 to 62 s each on 16 vCPUs, summing to 2.5 min.", "Together these used 60 vCPU-minutes."]}}